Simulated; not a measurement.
{"formula": "SbTeAt", "space_group": "P3m1", "property": "Mössbauer parameters", "of": {"nucleus": "121Sb"}, "method": {"name": "r²SCAN+rVV10", "program": "dft", "known_error": "In our tests its isomer shifts missed 16 measured ones by 0.5 mm/s on average, and its quadrupole couplings missed 83 measured ones of various elements, three of them Sb's, by 10% in the median."}, "notes": ["The parameters are for atoms at rest. Velocities are for the γ ray of 37.13 keV. The coupling is eQVzz, for the ground level's tabulated quadrupole moment Q of −543 mb (Stone, IAEA, INDC(NDS)-0833, 2021).", "The isomer shift is against InSb, from the density at the nucleus by a straight line that is fitted to the measured shifts of 16 sites. In our tests that line put InSb itself at +0.47 mm/s, and not at zero. How well it ranks similar crystals hasn't been tested.", "Spin–orbit coupling is left out, which can move the gradients at and beside Sb, Te and At. In our tests it moved some heavy elements' by next to nothing, and Bi's in Bi₂Se₃ by over half.", "The remaining notes are on the crystal's structure and ground state.", "Nearly all the compounds of At from which the hull is built are copies of like elements' compounds, so a missing competing phase is likelier than usual.", "Spin–orbit coupling, left out unless a result names it, is strong in At. In our r²SCAN tests it raised four astatides' formation energies by 0.2 eV per At atom, lowered KAtF₄'s by as much, and narrowed the astatides' gaps by up to 0.9 eV.", "The ground state's two gaps alone don't show whether spin–orbit coupling has inverted the bands.", "Without spin–orbit coupling, a narrow gap in r²SCAN+rVV10 of a compound of Sb, Te, Hg or Tl can be too wide as well as too narrow.", "With spin–orbit coupling a gap in r²SCAN+rVV10 is usually too narrow, unless the bands are inverted, so it needn't be nearer the real one than the gap without."], "structure": {"cell": {"a": 4.299, "c": 7.007}, "sites": [["Sb", "1a", 0, 0, 0], ["Te", "1b", "1/3", "2/3", 0.2365], ["At", "1c", "2/3", "1/3", 0.6934]], "relaxed_in": "r²SCAN+rVV10", "starting_structure": "a guess, made by putting other elements into another crystal's structure, with its cell estimated from like compounds, by learned potentials and a fit to DFT's volumes"}, "values": {"sites": {"Sb": {"isomer_shift_mm_per_s": -6.86, "quadrupole_coupling_mm_per_s": -0.34, "Vzz_1e21_V_per_m2": 0.77, "asymmetry": 0, "Vzz_axis": "along c"}}}, "ground_state": {"method": "r²SCAN+rVV10", "program": "dft", "energy_above_hull_meV_per_atom": 0, "magnetic_order": "none"}, "notes_on_the_results": {"notes": ["By Löwdin's projections, Sb's valence shell holds 1.96 s and 2.69 p electrons, of which the p orbital along the axis of Vzz holds 0.89 electrons, and the two across it 0.90 each on average. These counts move charge from anions to cations, so they compare only between sites with like neighbours, and to about 0.03 electron. In our tests an imbalance of under 0.2 electron followed the gradient poorly. In a few test crystals an s electron was worth about −19 mm/s of shift, and a p electron +1."]}, "run_times": {"this_property": ["r²SCAN+rVV10 single point with electric field gradients (3 atoms, 450 k-points): 15 s on 4 vCPUs (Intel Xeon).", "r²SCAN+rVV10 single point (3 atoms, 450 k-points): 18 s on 4 vCPUs (Intel Xeon).", "Together these used 2.2 vCPU-minutes."]}}